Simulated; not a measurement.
{"formula": "NaBaP3O9", "space_group": "P2_12_12_1", "property": "electric field gradients and quadrupole couplings", "method": {"name": "r²SCAN", "program": "dft", "known_error": "In our tests on 74 crystals, 83 quadrupole couplings of various elements lay typically 10% from the measured ones, and within 25% four times in five, though small ones can be far off."}, "notes": ["The gradients are for atoms at rest. Vzz is the tensor's principal value of largest size. A coupling is the size of eQVzz/h, for the isotope's tabulated quadrupole moment Q (Stone, IAEA, INDC(NDS)-0833, 2021). A site's number counts its element's sites in the structure's order.", "The remaining notes are on the crystal's structure and ground state.", "The gap in r²SCAN is typically 20 to 30% too narrow, by our tests."], "caution": "Some of these results are doubtful; see the notes after them.", "values": {"sites": {"Na": {"Vzz_1e21_V_per_m2": -0.93, "asymmetry": 0.97, "isotope": "23Na", "quadrupole_coupling_size_MHz": 2.33, "highest_NQR_line_MHz": 1.34}, "Ba": {"Vzz_1e21_V_per_m2": 7.43, "asymmetry": 0.89, "isotope": "137Ba", "quadrupole_coupling_size_MHz": 42.4, "highest_NQR_line_MHz": 23.8}, "P1": {"Vzz_1e21_V_per_m2": -6.53, "asymmetry": 0.89}, "P2": {"Vzz_1e21_V_per_m2": -8.56, "asymmetry": 0.71}, "P3": {"Vzz_1e21_V_per_m2": -7.62, "asymmetry": 0.82}, "O1": {"Vzz_1e21_V_per_m2": 8.11, "asymmetry": 0.27, "isotope": "17O", "quadrupole_coupling_size_MHz": 5.02, "highest_NQR_line_MHz": 1.48}, "O2": {"Vzz_1e21_V_per_m2": 8.04, "asymmetry": 0.16, "isotope": "17O", "quadrupole_coupling_size_MHz": 4.98, "highest_NQR_line_MHz": 1.49}, "O3": {"Vzz_1e21_V_per_m2": 12.5, "asymmetry": 0.62, "isotope": "17O", "quadrupole_coupling_size_MHz": 7.76, "highest_NQR_line_MHz": 2.19}, "O4": {"Vzz_1e21_V_per_m2": 12.3, "asymmetry": 0.65, "isotope": "17O", "quadrupole_coupling_size_MHz": 7.62, "highest_NQR_line_MHz": 2.13}, "O5": {"Vzz_1e21_V_per_m2": 13.2, "asymmetry": 0.56, "isotope": "17O", "quadrupole_coupling_size_MHz": 8.16, "highest_NQR_line_MHz": 2.32}, "O6": {"Vzz_1e21_V_per_m2": 7.92, "asymmetry": 0.05, "isotope": "17O", "quadrupole_coupling_size_MHz": 4.91, "highest_NQR_line_MHz": 1.47}, "O7": {"Vzz_1e21_V_per_m2": 7.82, "asymmetry": 0.1, "isotope": "17O", "quadrupole_coupling_size_MHz": 4.84, "highest_NQR_line_MHz": 1.45}, "O8": {"Vzz_1e21_V_per_m2": 8.06, "asymmetry": 0.18, "isotope": "17O", "quadrupole_coupling_size_MHz": 4.99, "highest_NQR_line_MHz": 1.49}, "O9": {"Vzz_1e21_V_per_m2": 7.84, "asymmetry": 0.32, "isotope": "17O", "quadrupole_coupling_size_MHz": 4.85, "highest_NQR_line_MHz": 1.43}}}, "structure": {"cell": {"a": 5.773, "b": 11.09, "c": 12.32}, "sites": [["Na", "4a", 0.102, 0.0245, 0.3647], ["Ba", "4a", 0.0965, 0.3925, 0.4176], ["P", "4a", 0.09, 0.2996, 0.6854], ["P", "4a", 0.1022, 0.6512, 0.6438], ["P", "4a", 0.115, 0.9121, 0.6292], ["O", "4a", 0.0106, 0.0611, 0.9275], ["O", "4a", 0.0218, 0.999, 0.5481], ["O", "4a", 0.0846, 0.1805, 0.7593], ["O", "4a", 0.0816, 0.4028, 0.7766], ["O", "4a", 0.1062, 0.7785, 0.58], ["O", "4a", 0.1224, 0.8038, 0.8846], ["O", "4a", 0.1576, 0.062, 0.1807], ["O", "4a", 0.169, 0.3741, 0.1943], ["O", "4a", 0.1845, 0.6931, 0.1271]], "relaxed_in": "r²SCAN", "starting_structure": "a measured one from the Crystallography Open Database"}, "ground_state": {"method": "r²SCAN", "program": "dft", "energy_above_hull_meV_per_atom": 0, "magnetic_order": "none"}, "notes_on_the_results": {"notes": ["Where the asymmetry is near 1, Vzz's sign and axis say little."]}, "run_times": {"this_property": ["r²SCAN single point with electric field gradients (56 atoms, 60 k-points): 41 s on 16 vCPUs (AMD EPYC)."]}}